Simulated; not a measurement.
{"formula": "Ta2Fe", "space_group": "P-3m1", "property": "electric field gradients and quadrupole couplings", "method": {"name": "r²SCAN", "program": "dft", "known_error": "In our tests on 74 crystals, none a known magnet or with a U, 83 quadrupole couplings lay typically 10% from the measured ones, but small ones can be far off, and in four salts with nearly degenerate d orbitals Fe's Mössbauer splittings were mostly 1.6 to 3 times too large."}, "notes": ["The gradients are for atoms at rest. Vzz is the tensor's principal value of largest size. A coupling is the size of eQVzz/h, for the isotope's tabulated quadrupole moment Q (Stone, IAEA, INDC(NDS)-0833, 2021). A site's number counts its element's sites in the structure's order.", "Spin–orbit coupling is left out, which can move the gradients at and beside Ta. In our tests it moved some heavy elements' by next to nothing, and Bi's in Bi₂Se₃ by over half.", "The gradients are those of the magnetic state, whose order, uneven filling of the orbitals or slight distortion can give a site a gradient or an asymmetry that the structure's symmetry forbids. Where it makes a site's atoms differ, the largest is given. An NQR line leaves out the hyperfine field of that order, which would split it.", "The remaining notes are on the crystal's structure and ground state.", "r²SCAN puts the magnetic metals Cr, Fe and Co too low in energy beside many of their compounds, so one that has been made can seem unstable, most of all where that element is among its competing phases.", "r²SCAN can give a metal moments that are too large, or that the real one lacks, and can choose the wrong order."], "caution": "Some of these results are doubtful; see the notes after them.", "values": {"sites": {"Ta1": {"Vzz_1e21_V_per_m2": -3.16, "asymmetry": 0.07, "Vzz_axis": "at 51° to its shortest bond (to Ta)", "isotope": "181Ta", "quadrupole_coupling_size_MHz": 242, "highest_NQR_line_MHz": 51.9}, "Ta2": {"Vzz_1e21_V_per_m2": 9.95, "asymmetry": 0.36, "Vzz_axis": "along c (towards a neighbouring Ta)", "isotope": "181Ta", "quadrupole_coupling_size_MHz": 763, "highest_NQR_line_MHz": 161}, "Ta3": {"Vzz_1e21_V_per_m2": 1.23, "asymmetry": 0.67, "Vzz_axis": "at 50° to its shortest bond (to Fe)", "isotope": "181Ta", "quadrupole_coupling_size_MHz": 93.9, "highest_NQR_line_MHz": 19.2}, "Fe": {"Vzz_1e21_V_per_m2": 0.65, "asymmetry": 0.01}}}, "structure": {"cell": {"a": 4.462, "c": 5.45}, "sites": [["Ta", "1a", 0, 0, 0], ["Ta", "1b", 0, 0, 0.5], ["Ta", "2d", "1/3", "2/3", 0.1779], ["Fe", "2d", "1/3", "2/3", 0.6713]], "relaxed_in": "r²SCAN", "starting_structure": "a guess, made by putting other elements into a known structure and scaling its cell"}, "ground_state": {"method": "r²SCAN", "program": "dft", "energy_above_hull_meV_per_atom": 144, "magnetic_order": "antiferromagnetic"}, "notes_on_the_results": {"notes": ["By Löwdin's projections, Ta1's d orbitals hold 4.41 electrons, and dxy + dx²−y² − (dxz + dyz)/2 − dz² is +0.01, with z along the axis of Vzz; Ta2's d orbitals hold 4.12 electrons, and dxy + dx²−y² − (dxz + dyz)/2 − dz² is −0.10, with z along the axis of Vzz; Ta3's d orbitals hold 4.14 electrons, and dxy + dx²−y² − (dxz + dyz)/2 − dz² is +0.02, with z along the axis of Vzz. These counts move charge from anions to cations, so they compare only between sites with like neighbours, and to about 0.03 electron. A positive imbalance makes Vzz more positive, but uneven p orbitals, which aren't counted, often outweigh it.", "At Fe, a coarser mesh of k-points may change the gradient by up to a quarter, or by 0.04 × 10²¹ V/m² where it is small.", "The remaining notes are on the crystal's structure and ground state.", "Another structure of this formula, one built by analogy with a form of Ta₂Ni, in space group I4/mcm, lies 83 meV per atom below the crystal.", "In its magnetic order, a distortion strains the crystal by up to 0.6% and shifts atoms by up to 0.02 Å, which is averaged out in the structure that is given."]}, "run_times": {"this_property": ["r²SCAN single point with electric field gradients, 2 runs (12 atoms, spin-polarised): 33 s (540 k-points) and 87 s (980 k-points) on 16 vCPUs.", "r²SCAN single point (12 atoms, 576 k-points, spin-polarised): 49 s on 16 vCPUs (Intel Xeon).", "Together these used 45 vCPU-minutes."]}}